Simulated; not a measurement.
{"material": "amorphous La₀.₉Si₀.₁O₁.₅₅ on Si", "family": "amorphous insulators on silicon, germanium and other cubic channels", "design": {"channel": "Si", "host": "La", "guest": "Si", "share": 0.1, "nitrogen": 0}, "what": "one cell of amorphous La₀.₉Si₀.₁O₁.₅₅", "formula": "La34O59Si4", "method": "Quenched from the melt with the learned potential PET-MAD, which also gave the vibrations, and relaxed with its cell in r²SCAN (our DFT code). The gap with vibrations is from one snapshot, so its difference from the gap at rest is noisy. A gap is at Γ. It passes over one filled level for every 20 anions, and up to as many empty ones that are spread over fewer than ten atoms. The optical permittivity is from r²SCAN in VASP.", "check_against_measurements": {"summary": "This method failed its check, against internal photoemission from one group on 12 channels and photoemission from seven groups on silicon. Between channels, a change in the insulator's conduction edge over the channel's valence edge was 0.68 eV off (root mean square), where 0.5 was allowed and predicting no change gives 0.70. A change of insulator was 0.69 eV off for electrons, against 0.64, and 0.87 for holes, against 0.92. Without silica, both were about twice as far off as predicting no change. Against internal photoemission, the conduction edges of insulators other than silica lay 0.5 eV too low on silicon, on average, and 0.5 eV too high on germanium. Barriers for holes were 0.7 eV too high on average, and Al₂O₃'s and HfO₂'s on silicon 0.9 to 2.3 eV too high. Nine of the alloy channels weren't compared, SiGe among them. The channel's gap, which the barrier for electrons subtracts, is unchecked, as are the density, the permittivity and the bonds.", "properties": {}}, "caveats": ["By our own rule, a cell is partly crystallised if its cations' strongest Bragg peak is over half a perfect crystal's. Glassy ones have 0.15 to 0.4 of it, and some lie between.", "The hybrid's gaps of these glasses can miss those of real films by about 2 eV either way. Silica's is 9.9 eV against a measured 8.9 (Afanas'ev and Stesmans, 2000)."], "quench_ps": 14.1, "partly_crystallised": false, "density_g_cm3": 5.908, "optical_permittivity_zz": 4.108, "gap_ev": {"r2scan": 3.905, "hse06": 4.933, "dielectric_dependent_pbe0": 5.613, "dielectric_dependent_pbe0_with_vibrations": 5.348}, "cations": {"La": {"anions_around": 6.529, "median_bond_angstrom": 2.468}, "Si": {"anions_around": 4.0, "median_bond_angstrom": 1.627}}, "largest_force_left_ev_angstrom": 0.017, "structure_from_learned_potential": {"lattice_angstrom": [[11.713, 0.0, 0.0], [0.0, 11.713, 0.0], [0.0, 0.0, 11.713]], "sites_fractional": [["O", 0.9982, 0.5312, 0.8498], ["La", 0.9735, 0.1033, 0.8757], ["La", 0.2304, 0.2116, 0.2911], ["La", 0.9635, 0.7252, 0.8969], ["O", 0.3026, 0.555, 0.3443], ["O", 0.0317, 0.6024, 0.3489], ["O", 0.7181, 0.1117, 0.9043], ["La", 0.7047, 0.1496, 0.7003], ["O", 0.1724, 0.7677, 0.5668], ["La", 0.1897, 0.5485, 0.7477], ["O", 0.0388, 0.5395, 0.6033], ["Si", 0.7318, 0.4545, 0.1904], ["La", 0.6409, 0.7958, 0.715], ["O", 0.6612, 0.5685, 0.2261], ["O", 0.7433, 0.4709, 0.5555], ["O", 0.2077, 0.2801, 0.4966], ["O", 0.9696, 0.922, 0.9591], ["La", 0.5606, 0.4832, 0.7407], ["O", 0.679, 0.6223, 0.8054], ["O", 0.6479, 0.1074, 0.3584], ["O", 0.577, 0.2261, 0.5638], ["La", 0.8807, 0.6762, 0.2137], ["O", 0.8037, 0.7333, 0.0301], ["La", 0.9859, 0.7164, 0.5058], ["O", 0.1638, 0.7312, 0.8313], ["La", 0.3217, 0.7106, 0.9663], ["La", 0.183, 0.6778, 0.2283], ["O", 0.8381, 0.4508, 0.2861], ["O", 0.0938, 0.0766, 0.3454], ["La", 0.5214, 0.019, 0.9021], ["O", 0.8943, 0.0346, 0.7087], ["O", 0.0717, 0.3953, 0.2352], ["O", 0.8667, 0.8043, 0.6925], ["O", 0.9394, 0.2841, 0.0114], ["La", 0.2194, 0.2268, 0.7249], ["La", 0.7231, 0.3079, 0.971], ["Si", 0.9537, 0.3671, 0.2998], ["O", 0.6588, 0.3377, 0.1923], ["O", 0.4024, 0.1691, 0.3989], ["La", 0.4415, 0.4989, 0.2237], ["O", 0.909, 0.2479, 0.241], ["O", 0.2969, 0.5159, 0.5823], ["O", 0.3143, 0.7953, 0.3438], ["La", 0.5117, 0.163, 0.2113], ["La", 0.3743, 0.3735, 0.9555], ["La", 0.2583, 0.0359, 0.0231], ["La", 0.0719, 0.4558, 0.0186], ["O", 0.8845, 0.0877, 0.0959], ["O", 0.9425, 0.9331, 0.5141], ["La", 0.1458, 0.4679, 0.4508], ["O", 0.8493, 0.8789, 0.2086], ["O", 0.5788, 0.9927, 0.1161], ["O", 0.7914, 0.4819, 0.0697], ["O", 0.5643, 0.8645, 0.3819], ["O", 0.5684, 0.4351, 0.9494], ["La", 0.2298, 0.9015, 0.7271], ["La", 0.7616, 0.9336, 0.0339], ["Si", 0.8631, 0.9274, 0.6277], ["O", 0.6181, 0.8363, 0.906], ["O", 0.3514, 0.9083, 0.893], ["O", 0.5522, 0.007, 0.7108], ["O", 0.2656, 0.5346, 0.0696], ["O", 0.1649, 0.0774, 0.849], ["La", 0.7049, 0.2925, 0.4284], ["La", 0.6367, 0.6387, 0.9949], ["La", 0.8944, 0.4134, 0.6761], ["Si", 0.9595, 0.1993, 0.1197], ["O", 0.9695, 0.3474, 0.4338], ["O", 0.4076, 0.1652, 0.9819], ["O", 0.4661, 0.6907, 0.1142], ["O", 0.0309, 0.6499, 0.082], ["O", 0.7311, 0.9464, 0.5832], ["O", 0.8062, 0.7278, 0.4036], ["O", 0.0669, 0.8235, 0.3203], ["O", 0.5365, 0.436, 0.4038], ["O", 0.8244, 0.2246, 0.5646], ["La", 0.0095, 0.1534, 0.5279], ["La", 0.4102, 0.3356, 0.5253], ["La", 0.0348, 0.9481, 0.1785], ["La", 0.7506, 0.9303, 0.3722], ["O", 0.3909, 0.5722, 0.8396], ["O", 0.3379, 0.0511, 0.2101], ["O", 0.0243, 0.2541, 0.7103], ["O", 0.5456, 0.6565, 0.6], ["O", 0.0938, 0.1575, 0.1151], ["O", 0.2232, 0.848, 0.1062], ["La", 0.4484, 0.8628, 0.2177], ["La", 0.3628, 0.6955, 0.5097], ["O", 0.3667, 0.8951, 0.5736], ["La", 0.1976, 0.9304, 0.4377], ["O", 0.1691, 0.0513, 0.6073], ["La", 0.6596, 0.5998, 0.4459], ["La", 0.5039, 0.0295, 0.511], ["O", 0.4026, 0.3257, 0.7336], ["O", 0.3786, 0.3195, 0.1796], ["O", 0.1952, 0.3765, 0.8719], ["O", 0.7314, 0.3411, 0.7824]]}, "structure_after_r2scan": {"lattice_angstrom": [[11.861, 0.118, -0.115], [0.118, 11.55, 0.151], [-0.115, 0.151, 11.862]], "sites_fractional": [["O", 0.999, 0.5368, 0.8491], ["La", 0.978, 0.1032, 0.8686], ["La", 0.234, 0.2136, 0.2933], ["La", 0.9602, 0.73, 0.8987], ["O", 0.2967, 0.5349, 0.3453], ["O", 0.0323, 0.6056, 0.3483], ["O", 0.7069, 0.1156, 0.9068], ["La", 0.7026, 0.1532, 0.7031], ["O", 0.1796, 0.7622, 0.5731], ["La", 0.182, 0.5579, 0.7448], ["O", 0.0337, 0.5403, 0.6007], ["Si", 0.7291, 0.455, 0.1927], ["La", 0.6366, 0.7969, 0.7175], ["O", 0.6633, 0.5724, 0.2301], ["O", 0.7498, 0.4773, 0.5464], ["O", 0.2128, 0.276, 0.4997], ["O", 0.9668, 0.9233, 0.9533], ["La", 0.5491, 0.4858, 0.7455], ["O", 0.6718, 0.6214, 0.81], ["O", 0.6491, 0.1094, 0.3599], ["O", 0.5782, 0.2271, 0.5626], ["La", 0.88, 0.6715, 0.213], ["O", 0.8033, 0.7356, 0.0319], ["La", 0.9902, 0.7237, 0.501], ["O", 0.1594, 0.7376, 0.834], ["La", 0.3169, 0.7102, 0.9698], ["La", 0.1824, 0.6725, 0.2314], ["O", 0.8393, 0.4463, 0.2833], ["O", 0.1009, 0.0779, 0.3462], ["La", 0.519, 0.0208, 0.9032], ["O", 0.8867, 0.0311, 0.7086], ["O", 0.0691, 0.3981, 0.2293], ["O", 0.8623, 0.7999, 0.6883], ["O", 0.9431, 0.2905, 0.0002], ["La", 0.2197, 0.2326, 0.7243], ["La", 0.7237, 0.3101, 0.971], ["Si", 0.9551, 0.3609, 0.2909], ["O", 0.6537, 0.3403, 0.1976], ["O", 0.4031, 0.1653, 0.4021], ["La", 0.4428, 0.4966, 0.2283], ["O", 0.9119, 0.2459, 0.2263], ["O", 0.2918, 0.5085, 0.587], ["O", 0.3224, 0.7828, 0.3439], ["La", 0.5132, 0.1598, 0.212], ["La", 0.3734, 0.3734, 0.9584], ["La", 0.2585, 0.0365, 0.0253], ["La", 0.076, 0.4574, 0.0156], ["O", 0.8905, 0.0908, 0.0822], ["O", 0.9283, 0.938, 0.5116], ["La", 0.139, 0.4619, 0.4545], ["O", 0.856, 0.8821, 0.2093], ["O", 0.5827, 0.9876, 0.1204], ["O", 0.783, 0.483, 0.0716], ["O", 0.5729, 0.8521, 0.3808], ["O", 0.5636, 0.4335, 0.9497], ["La", 0.236, 0.9009, 0.7274], ["La", 0.7643, 0.9384, 0.0344], ["Si", 0.8538, 0.9269, 0.6258], ["O", 0.6205, 0.8395, 0.9052], ["O", 0.3522, 0.9083, 0.9002], ["O", 0.5504, 0.0113, 0.7138], ["O", 0.2651, 0.5322, 0.0685], ["O", 0.167, 0.0782, 0.8469], ["La", 0.7037, 0.3002, 0.4316], ["La", 0.6366, 0.6421, 0.996], ["La", 0.8894, 0.4173, 0.677], ["Si", 0.964, 0.2019, 0.1077], ["O", 0.9749, 0.3327, 0.4223], ["O", 0.405, 0.1647, 0.9866], ["O", 0.4646, 0.6867, 0.1142], ["O", 0.0304, 0.6489, 0.0847], ["O", 0.7223, 0.9479, 0.5815], ["O", 0.8108, 0.7281, 0.3998], ["O", 0.0784, 0.8274, 0.3299], ["O", 0.5355, 0.4459, 0.4098], ["O", 0.8233, 0.231, 0.5687], ["La", 0.0065, 0.1481, 0.5292], ["La", 0.41, 0.3353, 0.5252], ["La", 0.0379, 0.9501, 0.185], ["La", 0.7515, 0.9307, 0.3678], ["O", 0.3842, 0.5777, 0.8366], ["O", 0.341, 0.0465, 0.2145], ["O", 0.0259, 0.255, 0.7045], ["O", 0.5433, 0.6556, 0.6045], ["O", 0.0971, 0.1592, 0.1113], ["O", 0.2204, 0.8468, 0.1097], ["La", 0.4516, 0.8574, 0.2199], ["La", 0.3625, 0.6854, 0.5149], ["O", 0.3737, 0.892, 0.5737], ["La", 0.2131, 0.9321, 0.4365], ["O", 0.1651, 0.0434, 0.6061], ["La", 0.6581, 0.6142, 0.4455], ["La", 0.5128, 0.0259, 0.5127], ["O", 0.4057, 0.3205, 0.7334], ["O", 0.3819, 0.3179, 0.181], ["O", 0.1978, 0.3784, 0.8683], ["O", 0.7312, 0.3431, 0.7842]]}, "run_times": ["r²SCAN and HSE06 on the channel's crystal in our DFT code (8 atoms): 26 s on 16 vCPUs (Intel Xeon).", "melt, quench and vibrations of the glass with PET-MAD, 6 runs (97 atoms): 786 to 857 s each on 4 vCPUs (Intel Xeon).", "r²SCAN relaxation of the glass in our DFT code, 6 runs (97 atoms): 129 to 767 s each on 16 vCPUs (AMD EPYC, Intel Xeon).", "levels of the glass in our DFT code, once with HSE06 and twice with dielectric-dependent PBE0, 6 runs (97 atoms): 252 to 488 s each on 16 vCPUs (AMD EPYC, Intel Xeon).", "melt and quench of the insulator on the channel with PET-MAD, 10 runs (206 atoms): 1,014 to 1,780 s each on 16 vCPUs (AMD EPYC).", "r²SCAN relaxation of the stack in our DFT code, 10 runs (206 atoms): 138 to 245 s each on 16 vCPUs (AMD EPYC, Intel Xeon)."]}